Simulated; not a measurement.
{"formula": "Zr3NiGe2", "space_group": "Pnma", "property": "plasma frequency and Fermi velocity", "method": {"name": "r²SCAN", "program": "The DFT code and BoltzTraP2 26.3.1", "known_error": "In our tests on 28 metals, its plasma frequencies missed the measured ones by 13% in the median and were mostly too high, most of all in the magnets Fe and FeSn, at 1.7 and 2.6 times the measured."}, "notes": ["BoltzTraP2 interpolated the bands from 99 irreducible k-points. The sums over the Fermi surface are at 300 K, without spin–orbit coupling. The plasma frequency is Drude's, unscreened. All electrons are taken to have one mean free path λ, which isn't calculated. Correlations that make electrons heavier are left out."], "values": {"plasma_frequency_eV": 2.23, "rms_fermi_velocity_1e5_m_per_s": 2.56, "resistivity_times_mean_free_path_1e-16_ohm_m2": 27.9, "lowest_plasma_frequency_eV": 1.76, "highest_plasma_frequency_eV": 2.76, "resistivity_times_mean_free_path_along_best_axis_1e-16_ohm_m2": 19.8, "resistivity_times_mean_free_path_along_worst_axis_1e-16_ohm_m2": 42.6}, "structure": {"cell": {"a": 10.764, "b": 3.896, "c": 10.48}, "sites": [["Zr", "4c", 0.0464, 0.25, 0.1222], ["Zr", "4c", 0.2087, 0.25, 0.8088], ["Zr", "4c", 0.3788, 0.25, 0.0653], ["Ni", "4c", 0.1388, 0.25, 0.3596], ["Ge", "4c", 0.308, 0.25, 0.509], ["Ge", "4c", 0.4794, 0.25, 0.8144]], "relaxed_in": "r²SCAN", "starting_structure": "a calculated one from the Alexandria database"}, "ground_state": {"method": "r²SCAN", "program": "dft", "energy_above_hull_meV_per_atom": 31, "magnetic_order": "none"}, "notes_on_the_results": {"notes": ["The plasma frequency is 2.76 eV along b, 2.07 along c and 1.76 along a, with a root mean square of 2.23. On their own k-mesh, these sums have 0.53 states per eV and atom at the Fermi level.", "The resistivity times λ is 19.8 × 10⁻¹⁶ Ω m² along b, 29.8 along c and 42.6 along a, with a harmonic mean of 27.9."]}, "run_times": {"this_property": ["r²SCAN single point with band energies, 3 runs (24 atoms, 108 k-points): from 31 s (bands at 40 k-points) to 2.3 min (bands at 320 k-points) on 16 vCPUs (Intel Xeon), summing to 3.6 min.", "BoltzTraP2, band interpolation and Boltzmann transport, 2 runs (24 atoms): 3 s (14 bands, 40 irreducible k-points) and 3 s (16 bands, 99 irreducible k-points) on 4 vCPUs (AMD EPYC).", "Together these used 58 vCPU-minutes."]}}